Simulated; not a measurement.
{"formula": "NbPt2", "space_group": "Immm", "property": "optical response and colour of a metal", "method": {"name": "r²SCAN", "program": "dft", "known_error": "In our tests on 21 metals, its reflectance near 633 nm missed the measured one by 4 percentage points in the median, but by 19 to 28 in copper, TiN and AuAl₂, and in an earlier test by 38 in VN."}, "notes": ["The spectrum is that of independent particles, without local fields or spin–orbit coupling. The free electrons' damping isn't calculated, but taken as 0.1 eV. The transitions between bands are smeared by 0.1 eV, and their lifetimes, which would smooth peaks and dips, are left out.", "A reflectance is a flat surface's at normal incidence, and the colour is that of its mirror reflection in daylight. They and ε are means over polarisations. The film is free-standing and has that mean ε, and the sunlight is AM1.5G. The sphere is far smaller than the wavelength, and a value for a range is a mean over photon energy. The dip is the lowest clear local minimum from 390 to 750 nm, and its place is only rough.", "The lowest plasmon is taken as the first energy at which ε₁ rises through zero with an ε₂ under 2, or under 5 if that zero is sharp. The strongest peak of energy loss can lie far higher. Over 8 eV ε₁ often grazes zero, so the plasmon can be many eV wide, and another zero could have counted. Its energy hasn't been tested against measurement."], "caution": "The crystal's structure or ground state is in some doubt; see the notes after the results.", "values": {"unscreened_plasma_energy_of_free_electrons_eV": 6.35, "least_unscreened_plasma_energy_over_polarisations_eV": 3.82, "polarisation_of_plasmon_and_onset": "along a", "lowest_plasmon_eV": 12.64, "interband_onset_eV": null, "reflectance_percent": {"450 nm": 54, "550 nm": 53, "633 nm": 57, "650 nm": 58}, "permittivity_at_633_nm": {"ε1": 6.7, "ε2": 24}, "dip_in_reflectance": {"wavelength_nm": 560, "reflectance_percent": 52}, "interband_ε2": {"0.5 eV": 24, "0.75 eV": 24, "1 eV": 23, "1.25 eV": 24, "1.5 eV": 20, "2 eV": 23, "3 eV": 26, "5 eV": 11}, "colour_CIELAB": {"L*": 78, "a*": 2, "b*": -1, "C*": 2}, "sunlight_absorbed_by_an_opaque_piece_percent": 40, "daylight_through_a_10_nm_film_percent": 18, "width_of_hyperbolic_range_eV": 0.0, "absorption_of_a_small_sphere_in_water_um2_per_um3": {"400 to 700 nm": 9.3, "700 to 1350 nm": 4.0}, "mean_interband_ε2_from_800_to_2500_nm": 23}, "structure": {"cell": {"a": 2.808, "b": 3.969, "c": 8.519}, "sites": [["Nb", "2a", 0, 0, 0], ["Pt", "4i", 0, 0, 0.3356]], "relaxed_in": "r²SCAN", "starting_structure": "a measured one from the Crystallography Open Database"}, "ground_state": {"method": "r²SCAN", "program": "dft", "energy_above_hull_meV_per_atom": 0, "magnetic_order": "none"}, "notes_on_the_results": {"notes": ["The free electrons' plasma energy is 6.35 eV (8.4 along a, 5.9 along b and 3.8 along c). The plasmon is given for light polarised along a, where the crystal conducts best. That polarisation's ε₁ first rises through zero at 2.13 eV, but with an ε₂ of 17 that is too damped to count as a plasmon. The lowest zero that is sharp, or has little loss, is the plasmon at 12.64 eV.", "Up to 8 eV, the mean ε₂ of the transitions between bands has a local peak of 27 at 2.9 eV. For light polarised along a, the ε₂ of the transitions between bands is already over 1 at 0.3 eV, the lowest energy that is looked at, so no onset is given. A clear window, in which it stays under 1 just above the plasmon, is looked for only where the plasmon lies under 5 eV.", "At 633 nm, by axis, ε is −5.2 + 19i along a, 0.64 + 21i along b and 25 + 33i along c. Depending on the polarisation, it reflects 59% along a, 54% along b and 57% along c, a contrast of 5 points.", "The absorption of a small sphere of it in water has no strong, clear peak between 0.5 and 5 eV, but rises to 45 μm² per μm³ by 5 eV. The sphere's plasmon needs ε₁ near −3.5 and a small ε₂.", "From 0.68 eV to 2.13 eV, ε₁ is negative for one polarisation and positive for another, and that is the widest of several such stretches. But to count as hyperbolic it has to be larger in size than ε₂ in both, and no such range is 0.05 eV wide. Within that stretch it comes nearest at 1.28 eV, where ε is −25 + 26i along a, 1.5 + 33i along b and 16 + 17i along c.", "The remaining notes are on the crystal's structure and ground state.", "Learned potentials relaxed some other structures of this formula and put them higher, and DFT didn't calculate them, so one may still be lower."]}, "run_times": {"this_property": ["r²SCAN single point with independent-particle optics (3 atoms, 1,125 k-points, 31 empty bands): 3.0 min on 4 vCPUs (AMD EPYC)."]}}